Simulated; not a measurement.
{"formula": "Y3Zn8Ga3", "space_group": "Immm", "property": "optical response and colour of a metal", "method": {"name": "r²SCAN", "program": "dft", "known_error": "In our tests on 21 metals, its reflectance near 633 nm missed the measured one by 4 percentage points in the median, but by 19 to 28 in copper, TiN and AuAl₂, and in an earlier test by 38 in VN."}, "notes": ["The spectrum is that of independent particles, without local fields or spin–orbit coupling. The free electrons' damping isn't calculated, but taken as 0.1 eV. The transitions between bands are smeared by 0.1 eV, and their lifetimes, which would smooth peaks and dips, are left out.", "A reflectance is a flat surface's at normal incidence, and the colour is that of its mirror reflection in daylight. They and ε are means over polarisations. The film is free-standing and has that mean ε, and the sunlight is AM1.5G. The sphere is far smaller than the wavelength, and a value for a range is a mean over photon energy.", "The lowest plasmon is taken as the first energy at which ε₁ rises through zero with an ε₂ under 2, or under 5 if that zero is sharp. The strongest peak of energy loss can lie far higher. Over 8 eV ε₁ often grazes zero, so the plasmon can be many eV wide, and another zero could have counted. Its energy hasn't been tested against measurement."], "structure": {"cell": {"a": 4.201, "b": 9.568, "c": 12.381}, "sites": [["Y", "2a", 0, 0, 0], ["Y", "4i", 0, 0, 0.3125], ["Zn", "8l", 0, 0.2716, 0.1428], ["Zn", "8l", 0, 0.3705, 0.3361], ["Ga", "2d", 0.5, 0, 0.5], ["Ga", "4h", 0, 0.2165, 0.5]], "relaxed_in": "r²SCAN", "starting_structure": "a calculated one from the Alexandria database"}, "values": {"unscreened_plasma_energy_of_free_electrons_eV": 4.3, "least_unscreened_plasma_energy_over_polarisations_eV": 3.35, "polarisation_of_plasmon_and_onset": "along b", "lowest_plasmon_eV": 13.57, "interband_onset_eV": null, "reflectance_percent": {"450 nm": 54, "550 nm": 59, "633 nm": 61, "650 nm": 62}, "permittivity_at_633_nm": {"ε1": -6.8, "ε2": 21}, "interband_ε2": {"0.5 eV": 92, "0.75 eV": 55, "1 eV": 45, "1.25 eV": 32, "1.5 eV": 31, "2 eV": 20, "3 eV": 14, "5 eV": 7.5}, "plasmonic_quality_−ε1/ε2_at_633_nm": 0.33, "colour_CIELAB": {"L*": 81, "a*": -1, "b*": 5, "C*": 5}, "sunlight_absorbed_by_an_opaque_piece_percent": 36, "daylight_through_a_10_nm_film_percent": 22, "width_of_hyperbolic_range_eV": 0.0, "absorption_of_a_small_sphere_in_water_um2_per_um3": {"400 to 700 nm": 16, "700 to 1350 nm": 4.1}, "mean_interband_ε2_from_800_to_2500_nm": 47}, "ground_state": {"method": "r²SCAN", "program": "dft", "energy_above_hull_meV_per_atom": 54, "magnetic_order": "none"}, "notes_on_the_results": {"notes": ["The free electrons' plasma energy is 4.30 eV (4.7 along a, 4.7 along b and 3.4 along c). The plasmon is given for light polarised along b, where the crystal conducts best. With the transitions between bands, the lowest plasmon lies at 13.57 eV, where that polarisation's ε₁ rises through zero and ε₂, with the free electrons' part, is 0.40.", "For light polarised along b, the ε₂ of the transitions between bands is already over 1 at 0.3 eV, the lowest energy that is looked at, so no onset is given. A clear window, in which it stays under 1 just above the plasmon, is looked for only where the plasmon lies under 5 eV.", "At 633 nm, depending on the polarisation, it reflects 57% along a, 64% along b and 64% along c, a contrast of 7 points.", "The absorption of a small sphere of it in water has no strong, clear peak between 0.5 and 5 eV, but rises to 66 μm² per μm³ by 5 eV. The sphere's plasmon needs ε₁ near −3.5 and a small ε₂.", "From 0.76 eV to 1.03 eV, ε₁ is negative for one polarisation and positive for another, and that is the widest of several such stretches. But to count as hyperbolic it has to be larger in size than ε₂ in both, and no such range is 0.05 eV wide. Within that stretch it comes nearest at 0.88 eV, where ε is −18 + 46i along a, −45 + 55i along b and 8.4 + 51i along c."]}, "run_times": {"this_property": ["r²SCAN single point with independent-particle optics (14 atoms, 288 k-points, 144-point k-mesh for the optics, 175 bands, k·p interpolation between the k-points): 2.3 min on 4 vCPUs (AMD EPYC)."]}}